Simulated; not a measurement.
{"material": "amorphous SiO₂/largely crystalline HfO₂ with an oxide layer of Zr", "family": "dipole layers between amorphous silica and largely crystalline hafnia", "design": {"dopant": "Zr", "codopant": null, "share": 50}, "added_cations_1e14_per_cm2": {"Zr": 7.26}, "method": "Learned potentials made this structure. NEP89 quenched the two films, and PET-MAD relaxed them, and then, with every mass set to 25 u, melted the middle of the stack at 5000 K, held it at 3200 K for 4.5 ps, cooled it to 1400 K in 9 ps and then to 100 K, and relaxed it. r²SCAN at 500 eV (PAW, Γ point, dipole correction) then relaxed it for up to 12 steps, towards 0.12 eV/Å. Atoms tagged 0 stayed where the potentials put them, and those tagged 2 moved as one body. The undoped stacks' and crystalline oxides' values were calculated beforehand in the DFT code, with the same PAW files. A threshold shift is the vacuum step of a blank, which is the same stack with a layer of HfO₂, less this stack's.", "check_against_measurements": "This method missed its check: for six elements, differences between mean shifts were 0.32 V off, where 0.25 was allowed and predicting no change gives 0.44. That supports a large change's direction, and not its size. The other quantities are unchecked. No measured shift was compared for Zr.", "limits": "There is no silicon channel, gate metal or fixed charge, and the layer was put at the interface by hand. The potentials have no explicit long-range electrostatics. PET-MAD's energies favour large dipoles more than r²SCAN's do, so it probably exaggerates differences between layers. The slab's free faces can set its gap. The melt's height is fixed by an assumed volume for each oxide, which the added thickness mostly repeats.", "note": "This is one small glass. Its step scatters from glass to glass by 0.6 to 1.2 V, depending on the layer, so only the mean of many is a prediction. A state's shares are as the DFT code divides it among the atoms, and another division would give other shares.", "zero_of_the_shifts": "The blank only adds HfO₂ to HfO₂, which should shift nothing, yet its vacuum step lies 0.26 ± 0.05 V from that of the stack with no layer, for an unknown cause. So the zero of these shifts is unsure by about that much, and those from the blank were mostly more negative than the measured ones. This layer's mean shift is negative from the blank and positive from the stack with no layer, so the calculation doesn't show which way it moves a threshold.", "threshold_shift_of_all_cells_V": {"mean": -0.075, "standard_error": 0.065, "cells": 125, "mean_from_the_stack_with_no_layer": 0.199}, "r2SCAN": {"vacuum_step_hafnia_less_silica_eV": -0.836, "slab_gap_eV": 3.998, "highest_filled_state_shares": {"O": 0.95, "Si": 0.0, "Hf": 0.05, "Zr": 0.0}, "lowest_empty_state_shares": {"O": 0.31, "Si": 0.01, "Hf": 0.04, "Zr": 0.65}, "threshold_shift_V": 0.039, "largest_force_left_eV_per_angstrom": 0.781, "dopants": {"Zr": {"effective_coordination_number": 4.94, "oxygen_bond_angstrom": 2.065, "share_of_its_oxygens_on_Si": 0.28, "share_of_its_oxygens_on_Hf": 0.59}}, "Si_O_Si_bridges": 44, "oxygens_on_one_Si": 8, "O_O_bonds": 0}, "structure_from_the_learned_potentials": {"cell_angstrom": [10.5, 10.5, 29.0], "elements": "O Si O O Si O O O Si O O O Si Si O O Si O O Si Si Si O O O O O O O Si Si O O Si O Si Si O Si O O O O O O O Si O O Si O Si O Si O Si O O O Si O O O Si O O Si Si O O O O O O Hf O O Hf O Hf O Hf O O Hf O O O O O O Hf O O Hf Hf O O Hf O Hf O O O O O O Hf Hf Hf O Hf O Hf Hf O Hf O O O O Hf O O O Hf Hf O O Hf O O O Hf O O Hf O O O Hf O O O Zr O O O Zr O O Zr O Zr O Zr Zr O Zr O O Zr O O O O O O", "tags": "111010011110011110000000011011011100110100001000111110100110100100001011222122221211212122112121111122112111112221121122112212211222121112221221111111111111111111111111", "positions_angstrom": [[2.674, 7.356, 14.185], [0.745, 10.038, 11.774], [5.975, 6.156, 9.04], [5.727, 4.44, 7.204], [5.189, 8.392, 11.223], [9.86, 3.636, 5.804], [4.069, 10.345, 7.542], [8.722, 7.535, 10.793], [0.129, 3.44, 10.823], [6.807, 3.727, 9.503], [6.326, 7.406, 11.821], [3.89, 1.062, 5.2], [5.192, 7.603, 5.988], [6.811, 0.057, 9.446], [0.869, 4.543, 9.86], [3.129, 5.855, 9.118], [1.491, 5.915, 9.179], [2.062, 2.992, 5.553], [9.553, 6.292, 5.962], [6.739, 4.906, 8.361], [4.602, 10.347, 5.997], [10.162, 10.208, 6.43], [0.714, 2.523, 7.74], [4.682, 3.587, 5.116], [3.867, 2.398, 7.459], [8.779, 5.723, 18.26], [2.112, 0.408, 11.634], [0.279, 1.008, 5.632], [8.822, 2.203, 8.623], [9.952, 7.989, 9.856], [3.622, 2.554, 5.839], [0.805, 7.1, 10.063], [4.631, 1.077, 12.379], [7.879, 7.835, 12.141], [6.201, 0.14, 6.165], [4.479, 6.776, 8.832], [2.786, 8.68, 13.322], [0.417, 1.921, 10.21], [4.22, 1.172, 8.484], [3.504, 1.299, 9.857], [7.399, 4.626, 5.228], [4.439, 8.884, 5.29], [8.222, 4.952, 7.675], [5.248, 6.187, 5.193], [5.832, 1.113, 8.738], [1.017, 6.368, 7.669], [5.783, 4.693, 5.611], [9.318, 7.638, 8.298], [2.307, 2.117, 14.054], [2.03, 3.33, 13.029], [1.385, 8.715, 12.479], [3.326, 1.435, 11.446], [10.267, 0.402, 12.718], [8.778, 4.847, 6.128], [6.008, 9.717, 10.616], [7.301, 9.563, 6.668], [8.658, 9.953, 5.889], [0.536, 3.414, 12.371], [4.132, 8.754, 12.375], [10.303, 7.266, 7.053], [7.538, 1.184, 10.52], [10.142, 0.188, 7.984], [4.367, 7.405, 7.358], [7.982, 2.701, 9.905], [7.586, 9.566, 8.27], [0.325, 8.695, 6.4], [10.347, 1.604, 8.751], [0.586, 2.57, 6.125], [8.999, 3.539, 10.851], [6.732, 8.081, 6.265], [10.441, 9.478, 10.423], [4.353, 7.904, 9.958], [8.817, 9.385, 21.87], [5.318, 6.663, 22.069], [1.819, 8.137, 23.455], [5.272, 5.674, 18.399], [3.56, 1.741, 23.879], [0.065, 0.3, 22.349], [5.311, 4.133, 21.872], [0.065, 5.549, 22.356], [7.15, 8.075, 19.373], [5.32, 8.136, 23.459], [3.61, 4.908, 20.32], [7.191, 2.877, 20.123], [7.066, 0.299, 22.356], [3.461, 5.638, 16.323], [7.064, 1.738, 23.884], [6.722, 1.398, 16.591], [0.068, 9.432, 23.822], [1.816, 6.662, 22.067], [10.487, 8.188, 19.01], [8.762, 4.159, 19.722], [1.815, 1.413, 22.063], [8.259, 10.354, 18.033], [8.812, 2.885, 23.46], [1.713, 9.266, 19.728], [3.561, 0.171, 20.209], [0.278, 9.466, 15.01], [7.03, 1.501, 18.662], [8.378, 2.963, 17.882], [1.812, 2.884, 23.456], [7.071, 9.432, 23.832], [2.936, 9.921, 14.382], [10.496, 5.408, 20.223], [3.568, 6.992, 23.879], [5.463, 10.453, 18.244], [2.438, 2.838, 18.562], [5.462, 4.216, 19.806], [3.586, 1.265, 18.444], [6.953, 6.432, 17.556], [0.064, 1.738, 23.88], [3.566, 5.549, 22.354], [8.817, 6.663, 22.068], [1.86, 9.961, 16.177], [1.738, 4.284, 19.737], [8.815, 1.416, 22.066], [3.7, 6.939, 17.786], [2.239, 8.138, 16.972], [3.57, 9.435, 23.83], [0.069, 6.99, 23.883], [10.483, 3.088, 19.273], [8.797, 9.34, 19.665], [5.323, 9.383, 21.874], [5.316, 1.412, 22.07], [7.084, 5.376, 20.256], [8.819, 8.136, 23.456], [7.065, 5.548, 22.357], [3.613, 8.154, 19.548], [7.834, 7.929, 16.442], [3.565, 0.299, 22.353], [7.056, 4.181, 23.833], [1.822, 9.384, 21.869], [9.278, 2.79, 15.421], [5.312, 2.887, 23.458], [7.072, 0.068, 20.271], [0.043, 10.391, 20.27], [5.43, 9.098, 19.732], [8.806, 4.135, 21.875], [7.07, 6.989, 23.884], [1.812, 4.134, 21.873], [0.127, 6.43, 17.963], [0.058, 4.181, 23.829], [3.561, 4.184, 23.83], [0.674, 4.602, 16.832], [6.661, 9.767, 16.46], [0.552, 1.149, 16.225], [2.982, 2.996, 11.734], [0.02, 6.9, 15.981], [6.665, 0.454, 12.887], [8.578, 7.152, 13.419], [2.21, 4.707, 13.779], [1.912, 5.911, 15.276], [5.418, 2.786, 14.652], [7.209, 3.069, 15.588], [5.179, 2.553, 18.655], [9.702, 0.905, 14.568], [9.254, 8.147, 15.017], [1.968, 6.012, 18.66], [10.407, 2.823, 17.199], [8.328, 10.049, 15.182], [6.979, 4.954, 16.239], [4.115, 1.343, 14.599], [3.498, 0.848, 16.451], [7.82, 1.758, 13.69], [7.824, 9.416, 12.51], [5.736, 10.327, 14.611], [5.418, 8.033, 17.243], [1.915, 10.467, 18.217]]}, "structure_after_r2SCAN": {"cell_angstrom": [10.5, 10.5, 29.0], "elements": "O Si O O Si O O O Si O O O Si Si O O Si O O Si Si Si O O O O O O O Si Si O O Si O Si Si O Si O O O O O O O Si O O Si O Si O Si O Si O O O Si O O O Si O O Si Si O O O O O O Hf O O Hf O Hf O Hf O O Hf O O O O O O Hf O O Hf Hf O O Hf O Hf O O O O O O Hf Hf Hf O Hf O Hf Hf O Hf O O O O Hf O O O Hf Hf O O Hf O O O Hf O O Hf O O O Hf O O O Zr O O O Zr O O Zr O Zr O Zr Zr O Zr O O Zr O O O O O O", "tags": "111010011110011110000000011011011100110100001000111110100110100100001011222122221211212122112121111122112111112221121122112212211222121112221221111111111111111111111111", "positions_angstrom": [[3.136, 7.303, 14.022], [0.848, 9.92, 11.789], [5.979, 6.164, 9.027], [5.727, 4.44, 7.204], [5.285, 8.408, 11.139], [9.86, 3.636, 5.804], [4.069, 10.345, 7.542], [8.76, 7.584, 10.831], [0.134, 3.417, 10.83], [6.809, 3.732, 9.498], [6.354, 7.344, 11.718], [3.89, 1.062, 5.2], [5.192, 7.603, 5.988], [6.845, 0.096, 9.418], [0.903, 4.51, 9.874], [3.134, 5.847, 9.108], [1.495, 5.889, 9.176], [2.062, 2.992, 5.553], [9.553, 6.292, 5.962], [6.739, 4.906, 8.361], [4.602, 10.347, 5.997], [10.162, 10.208, 6.43], [0.714, 2.523, 7.74], [4.682, 3.587, 5.116], [3.867, 2.398, 7.459], [8.636, 5.332, 18.416], [2.103, 0.44, 11.655], [0.279, 1.008, 5.632], [8.844, 2.249, 8.581], [9.972, 7.98, 9.856], [3.622, 2.554, 5.839], [0.788, 7.049, 10.063], [4.584, 1.088, 12.468], [7.863, 7.821, 12.155], [6.201, 0.14, 6.165], [4.479, 6.776, 8.832], [3.006, 8.648, 13.216], [0.4, 1.898, 10.213], [4.22, 1.172, 8.484], [3.553, 1.312, 9.889], [7.399, 4.626, 5.228], [4.439, 8.884, 5.29], [8.222, 4.952, 7.675], [5.248, 6.187, 5.193], [5.838, 1.13, 8.712], [1.017, 6.368, 7.669], [5.783, 4.693, 5.611], [9.318, 7.638, 8.298], [2.355, 2.244, 14.167], [1.992, 3.373, 13.058], [1.629, 8.592, 12.344], [3.329, 1.454, 11.478], [10.37, 0.104, 12.867], [8.778, 4.847, 6.128], [6.07, 9.707, 10.531], [7.301, 9.563, 6.668], [8.658, 9.953, 5.889], [0.505, 3.316, 12.382], [4.338, 8.918, 12.323], [10.303, 7.266, 7.053], [7.591, 1.199, 10.46], [10.142, 0.188, 7.984], [4.367, 7.405, 7.358], [8.002, 2.716, 9.874], [7.586, 9.566, 8.27], [0.325, 8.695, 6.4], [10.347, 1.604, 8.751], [0.586, 2.57, 6.125], [9.008, 3.559, 10.825], [6.732, 8.081, 6.265], [10.524, 9.445, 10.425], [4.342, 7.901, 9.96], [8.679, 8.902, 21.938], [5.18, 6.179, 22.137], [1.681, 7.654, 23.523], [5.133, 5.144, 18.396], [3.422, 1.258, 23.947], [-0.073, -0.183, 22.417], [5.173, 3.65, 21.94], [-0.073, 5.066, 22.424], [7.088, 7.598, 19.485], [5.182, 7.653, 23.527], [3.431, 4.374, 20.339], [7.022, 2.435, 20.231], [6.928, -0.185, 22.424], [3.266, 5.248, 16.291], [6.926, 1.255, 23.952], [6.676, 1.013, 16.728], [-0.07, 8.949, 23.89], [1.678, 6.179, 22.135], [10.379, 7.741, 19.053], [8.638, 3.702, 19.818], [1.677, 0.93, 22.131], [8.169, 9.931, 18.141], [8.674, 2.402, 23.528], [1.612, 8.762, 19.837], [3.394, -0.312, 20.291], [0.333, 8.88, 15.046], [6.879, 1.06, 18.806], [8.322, 2.475, 18.073], [1.674, 2.401, 23.524], [6.933, 8.949, 23.9], [2.9, 9.87, 14.306], [10.375, 4.945, 20.279], [3.43, 6.509, 23.947], [5.345, 10.025, 18.307], [2.112, 2.191, 18.639], [5.306, 3.753, 19.888], [3.449, 0.776, 18.543], [6.859, 6.035, 17.738], [-0.074, 1.254, 23.948], [3.428, 5.066, 22.422], [8.679, 6.18, 22.136], [1.906, 9.561, 16.155], [1.548, 3.818, 19.722], [8.677, 0.932, 22.134], [3.603, 6.431, 17.87], [2.411, 7.667, 16.672], [3.432, 8.952, 23.898], [-0.069, 6.507, 23.951], [10.282, 2.438, 19.716], [8.714, 8.88, 19.748], [5.185, 8.9, 21.942], [5.178, 0.928, 22.138], [6.919, 4.924, 20.314], [8.681, 7.653, 23.524], [6.927, 5.065, 22.425], [3.495, 7.701, 19.591], [7.724, 7.49, 16.527], [3.427, -0.184, 22.421], [6.918, 3.698, 23.901], [1.684, 8.9, 21.937], [9.373, 2.315, 15.76], [5.174, 2.403, 23.526], [6.933, -0.413, 20.34], [-0.052, 9.926, 20.318], [5.338, 8.61, 19.745], [8.668, 3.652, 21.943], [6.932, 6.505, 23.952], [1.674, 3.65, 21.941], [-0.004, 5.932, 18.06], [-0.08, 3.697, 23.897], [3.423, 3.7, 23.898], [0.471, 3.968, 17.685], [6.62, 9.412, 16.541], [0.54, 0.594, 16.339], [2.964, 3.01, 11.778], [0.015, 6.328, 16.042], [6.543, 0.382, 13.109], [8.519, 7.049, 13.411], [2.038, 4.829, 13.682], [2.062, 6.124, 15.162], [5.588, 2.36, 14.67], [7.329, 2.69, 15.785], [4.998, 2.078, 18.779], [9.706, 0.5, 14.7], [9.2, 7.695, 15.158], [1.879, 5.715, 18.778], [10.389, 2.109, 17.636], [8.36, 9.618, 15.344], [6.998, 4.547, 16.385], [4.01, 1.233, 14.718], [3.42, 0.558, 16.511], [7.942, 1.456, 13.914], [7.701, 9.376, 12.578], [5.698, 10.051, 14.741], [5.347, 7.609, 17.527], [1.928, 9.805, 18.21]]}, "run_times": ["melt and quench of 2 cells with the learned potential PET-MAD, 64 runs (168 atoms): 2,068 to 5,684 s each on 4 vCPUs (AMD EPYC, Intel Xeon).", "r²SCAN relaxation, 127 runs (168 atoms): 86 to 1,013 s each on 16 vCPUs (AMD EPYC, Intel Xeon).", "HSE06 single point, 4 runs (168 atoms): 453 to 601 s each on 16 vCPUs (AMD EPYC)."]}